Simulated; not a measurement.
{"formula": "Tb3Fe5O12", "space_group": "Ia-3d", "property": "the elastic constants, and the bulk, shear and Young's moduli", "method": {"name": "small strains, starting from the crystal as relaxed in optB88-vdW", "program": "VASP 6.6.1", "run_in": "optB88-vdW", "as_run": ["VASP strained the relaxed crystal, in optB88-vdW."], "in_general": "The cell is strained slightly along each independent direction, its atoms are relaxed, and the elastic constants are read from the stresses, in the ground state's own method and magnetic order. The moduli are Hill's means for a dense polycrystal at 0 K. They say how a perfect crystal gives at first, and nothing of when it yields or breaks. Our DFT code, VASP or ABINIT gives the forces and stresses, and our own scripts fit the constants to them. Outside our DFT code they also relax the atoms, and they correct VASP's stress for its cutoff.", "caveats": ["Our PAW files hold the 4f electrons of Tb in the core, as those of a trivalent ion, so its 4f moments and levels are left out unless a method treats that shell by name."]}, "notes": ["VASP strained the relaxed crystal, in optB88-vdW."], "values": {"bulk_modulus_in_GPa": 157, "shear_modulus_in_GPa": 69, "Young's_modulus_in_GPa": 181}, "structure": {"cell": {"a": 12.395}, "sites": [["Tb", "24c", 0.125, 0, 0.25], ["Fe", "16a", 0, 0, 0], ["Fe", "24d", 0.375, 0, 0.25], ["O", "96h", 0.0279, 0.0568, 0.65]], "relaxed_in": "optB88-vdW", "starting_structure": "a measured one from the Crystallography Open Database"}, "notes_on_the_results": {"notes": ["Elastic constants in GPa (atoms relaxed under strains of about 1%): C₁₁ = 251, C₁₂ = 110, C₄₄ = 68.2.", "A polycrystal, by Hill's mean: bulk modulus 157 GPa, shear modulus 69.0 GPa, Young's modulus 181 GPa, Poisson's ratio 0.31."]}, "run_times": {"this_calculation": ["The learned potential PET-OMat, finite-difference Hessian to precondition DFT's relaxation, 3 runs (80 atoms): 17 to 27 s each on 4 vCPUs (AMD EPYC), summing to 70 s.", "VASP, optB88-vdW relaxation in a fixed cell for the elastic constants, 3 runs (80 atoms, 4×4×4 k-mesh, spin-polarised): from 74 min (2 steps) to 3.9 h (3 steps) on 32 vCPUs (AMD EPYC), summing to 8.3 h.", "Together these used 267 vCPU-hours."]}}